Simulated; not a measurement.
{"formula": "LiTlPuCl5", "space_group": "C2/c", "property": "magnetic ground state among collinear orders", "method": {"name": "r²SCAN+U (U = 1 eV on Pu)", "program": "dft", "known_error": "Our tests don't give its error for the magnetic order of a compound of Np or Pu, and it can choose the wrong order, or give one to a crystal that really has none."}, "notes": ["The moments are spins alone, and a site's is that within a sphere whose radius is about 0.4 of its atom's shortest bond.", "The values with spin–orbit coupling rest on a further run, with no atom moved and the spins started along c. All the others leave it out. A small change in an actinide's spin doesn't show that the coupling matters little.", "The moments on plutonium are the spins alone, without the orbital moment, which opposes the spin and is usually as large or larger. The real moments on plutonium, and their order, may be quite different, or they may vanish. With five 5f electrons plutonium's real moment is about 1 μB at most, and with six it is zero, so a larger spin here doesn't mean a larger real moment.", "With spin–orbit coupling a gap in r²SCAN+U is usually too narrow, so it needn't be nearer the real one than the gap without."], "caution": "Some of these results are doubtful; see the notes after them.", "values": {"magnetic_order": "ferromagnetic", "kind_of_order_is_decided_in_this_method": false, "net_moment_μB_per_formula_unit": 5.0, "magnetisation_T": 0.24, "site_moments_μB": {"Pu": 4.72}, "with_spin_orbit": {"sizes_of_spin_moments_μB": {"Pu": 4.56}, "net_spin_moment_μB_per_formula_unit": 4.86}, "without_it_on_the_same_k_points": {"sizes_of_spin_moments_μB": {"Pu": 4.72}, "net_spin_moment_μB_per_formula_unit": 5.0}, "list_of_orders": [{"order": "parallel spins", "energy_meV_per_magnetic_atom": 0}, {"order": "spins opposed in none of the Pu–Pu pairs at 5.01 Å and half at 7.49 Å", "energy_meV_per_magnetic_atom": 0.1}, {"order": "spins opposed in none of the Pu–Pu pairs at 5.01 Å and all at 7.49 Å", "energy_meV_per_magnetic_atom": 0.1}, {"order": "spins opposed in half of the Pu–Pu pairs at 5.01 Å and none at 7.49 Å", "energy_meV_per_magnetic_atom": 1.1}, {"order": "spins opposed in all of the Pu–Pu pairs at 5.01 Å and none at 7.49 Å", "energy_meV_per_magnetic_atom": 2.2}]}, "structure": {"cell": {"a": 8.793, "b": 12.119, "c": 10.029, "beta": 112.39}, "sites": [["Li", "4e", 0, 0.3106, 0.25], ["Tl", "4e", 0, 0.6414, 0.25], ["Pu", "4a", 0, 0, 0], ["Cl", "4e", 0, 0.9067, 0.25], ["Cl", "8f", 0.1169, 0.1995, 0.1192], ["Cl", "8f", 0.1846, 0.4307, 0.4319]], "relaxed_in": "r²SCAN+U (U = 1 eV on Pu)", "starting_structure": "a calculated one from the Alexandria database"}, "ground_state": {"method": "r²SCAN+U", "program": "dft", "energy_above_hull_meV_per_atom": 47}, "notes_on_the_results": {"notes": ["By their coarse meshes of k-points, the list's energies can be several meV off.", "The magnetic order is undecided, since the lowest states are too close to rank with confidence. One of them has opposed spins and no net moment, and the values are for another.", "This is the lowest state found from seven collinear starts. The list's distances and energies, per Pu, are from rougher runs with fewer k-points, on the structure relaxed from parallel spins. With the full k-points, and relaxed only where that promised a gain, the best other state lies within 0.1 meV per Pu of it. In the rougher runs, an opposed order at +2.2 meV per Pu has a gap in r²SCAN+U that is 0.07 eV wider than parallel spins'. The list leaves out further states, from +1.1 up.", "The electrons with a U may settle in several states, and this is the lowest that a search found in this cell."]}}